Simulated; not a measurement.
{"formula": "YMg8Ag4", "space_group": "I4/mmm", "property": "plasma frequency and Fermi velocity", "method": {"name": "r²SCAN", "program": "The DFT code and BoltzTraP2 26.3.1", "known_error": "In our tests on 28 metals, its plasma frequencies missed the measured ones by 13% in the median and were mostly too high, most of all in the magnets Fe and FeSn, at 1.7 and 2.6 times the measured."}, "notes": ["BoltzTraP2 interpolated the bands from 1292 irreducible k-points. The sums over the Fermi surface are at 300 K, without spin–orbit coupling. The plasma frequency is Drude's, unscreened. All electrons are taken to have one mean free path λ, which isn't calculated. Correlations that make electrons heavier are left out."], "values": {"plasma_frequency_eV": 4.49, "rms_fermi_velocity_1e5_m_per_s": 5.79, "resistivity_times_mean_free_path_1e-16_ohm_m2": 15.5, "lowest_plasma_frequency_eV": 4.39, "highest_plasma_frequency_eV": 4.69, "resistivity_times_mean_free_path_along_best_axis_1e-16_ohm_m2": 14.3, "resistivity_times_mean_free_path_along_worst_axis_1e-16_ohm_m2": 16.2}, "structure": {"cell": {"a": 9.76, "c": 5.62}, "sites": [["Y", "2a", 0, 0, 0], ["Mg", "8i", 0.343, 0, 0], ["Mg", "8j", 0.2864, 0.5, 0], ["Ag", "8f", 0.25, 0.25, 0.25]], "relaxed_in": "r²SCAN", "starting_structure": "a calculated one from the Alexandria database"}, "ground_state": {"method": "r²SCAN", "program": "dft", "energy_above_hull_meV_per_atom": 11, "magnetic_order": "none"}, "notes_on_the_results": {"notes": ["The plasma frequency is 4.39 eV in the ab plane and 4.69 along c, with a root mean square of 4.49. On their own k-mesh, these sums have 0.47 states per eV and atom at the Fermi level.", "The resistivity times λ is 16.2 × 10⁻¹⁶ Ω m² in the ab plane and 14.3 along c, with a harmonic mean of 15.5."]}, "run_times": {"this_property": ["r²SCAN single point with band energies (13 atoms, 160 k-points, bands at 42 k-points): 19 s on 4 vCPUs (AMD EPYC).", "r²SCAN single point with band energies, 9 runs (13 atoms, 160 k-points): from 13 s (bands at 84 k-points) to 28 s (bands at 320 k-points) on 16 vCPUs, summing to 3.5 min.", "BoltzTraP2, band interpolation and Boltzmann transport, 5 runs (13 atoms, 9 bands): from 6 s (42 irreducible k-points) to 20 s (1,292 irreducible k-points) on 4 vCPUs (AMD EPYC), summing to 49 s.", "Together these used 60 vCPU-minutes."]}}